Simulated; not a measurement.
{"formula": "CdZn7Se8", "space_group": "F-43m", "property": "point defect", "of": {"defect": "Al on Zn's site", "site": ["Zn", "24g", 0.0007, 0.25, 0.25]}, "method": {"name": "HSE06 supercell at one k-point, with the atoms held where r²SCAN left them after a search in PBEsol, and corrected for its size", "program": "VASP 6.6.1, with our DFT code for the band gap and the permittivities, and pydefect 0.10.1 for the correction", "known_error": "Twenty donors' levels were 0.13 eV from measured ones on average, but the eight deeper than 0.1 eV were 0.3 off and the worst 1.2."}, "notes": ["A DX centre isn't ruled out, since the search has missed that deep state of charge −1 in other such donors. Only the nearest neighbours are listed, so longer bonds may be left out.", "A shallow level's depth isn't the hybrid's own, since the model takes its mass and permittivity from the study in r²SCAN.", "The remaining notes are on the crystal's structure and ground state.", "The gap in r²SCAN is typically 20 to 30% too narrow, by our tests."], "caution": "Some of these results are doubtful; see the notes after them.", "structure": {"cell": {"a": 11.452}, "sites": [["Cd", "4a", 0, 0, 0], ["Zn", "4b", 0.5, 0.5, 0.5], ["Zn", "24g", 0.0007, 0.25, 0.25], ["Se", "16e", 0.3749, 0.3749, 0.3749], ["Se", "16e", 0.8692, 0.8692, 0.8692]], "relaxed_in": "r²SCAN", "starting_structure": "an ordered model of a disordered alloy, made by putting other elements into a structure from the Materials Project or the Crystallography Open Database and relaxing it with the learned potential PET-OMat"}, "values": {"host_band_gap_eV": 2.21, "stable_charges": [1, 0], "further_charges_may_be_stable": true, "transition_levels": [{"charges": "+1/0", "above_valence_band_eV": 2.19, "below_conduction_band_eV": 0.02, "kind": "shallow donor"}]}, "ground_state": {"method": "r²SCAN", "program": "our DFT code", "energy_above_hull_meV_per_atom": 12, "magnetic_order": "none"}, "notes_on_the_results": {"notes": ["Charges from +1 to −1 were calculated, in a supercell of 64 atoms whose images lie 11.5 Å apart. There, at one mean-value k-point, away from Γ, VASP relaxed nine defect structures with PBEsol, and then, with r²SCAN, the best at each charge that the defect held. A relaxation stops, often at its first step in the second functional, once it is predicted to gain under 4 meV more in the first or 8 meV in the second, and that gain is counted. One that runs out of steps may have up to 50 meV left. The size correction (after Kumagai and Oba) uses a static permittivity of 9.6. Of two sites it is on the one that is lowest at a charge of +1, by 0.08 eV in PBEsol. Its other charges were started only there, and on another site its levels may differ.", "VASP then ran HSE06 on two of the defect's structures and on the perfect cell, with the atoms held. Those are the states that were stable in r²SCAN or might become so, and the hybrid hasn't tested any other charge. The valence-band top is the perfect cell's highest level, moved by r²SCAN's step from its k-point to the true top, and the gap of 2.2 eV is HSE06's by our DFT code.", "As the Fermi level rises through the gap, the defect's charge goes from +1 to 0. (+1/0) is shallow: no deeper state of its electron was found, and a hydrogen-like model with a calculated band mass of 0.13 free-electron masses binds it by roughly 0.02 eV. No negative state was found to be stable in the gap.", "Counting from the valence-band top, the study from r²SCAN's energies, in the same gap, has (+1/0) shallow, about 0.02 eV from the conduction-band bottom by a hydrogen-like model.", "At a charge of +1, it has 4 Se at 2.40 to 2.42 Å, where Zn had 4 Se at 2.45 to 2.47 Å.", "In HSE06 some of the charge is in a band at a charge of 0, so that state is left out.", "These further numbers aren't settled. A state at a charge of 0 isn't counted, since some of the charge is in a band. If it is counted, then by HSE06's own states, at +1 and 0, (+1/0) lies 0.62 eV inside the conduction band. The energy of so spread an electron depends on the cell. At its one k-point, the perfect crystal's lowest empty level lies 0.90 eV above the conduction-band bottom, and the electron gains up to 0.09 eV by exchange with itself."]}, "run_times": {"this_property": ["Our DFT code, r²SCAN single point (16 atoms, 3×3×3 k-mesh): 6 s on 4 vCPUs (AMD EPYC).", "Our DFT code, HSE06 single point (16 atoms, 3×3×3 k-mesh): 28 s on 16 vCPUs (AMD EPYC).", "Our DFT code, r²SCAN single point with band energies (16 atoms, 4×4×4 k-mesh, bands at 4 k-points): 8 s on 4 vCPUs (AMD EPYC).", "Our DFT code, r²SCAN DFPT Γ-point phonons, permittivity and Born charges with their ground state (16 atoms, 4×4×4 k-mesh, 4×4×4 k-mesh for the density and further k-points of its own for the field's response): 78 s on 16 vCPUs (AMD EPYC).", "pydefect, finite-size charge corrections, 9 runs: 2 to 3 s each on 4 vCPUs (AMD EPYC), summing to 25 s.", "Its runs, timed or not, include those on the perfect crystal, and the semilocal search for the defect's structures."]}}